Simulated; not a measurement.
{"formula": "SrCoNiGe2", "space_group": "I-4m2", "property": "relaxed structure and formation energy", "method": {"name": "r²SCAN", "program": "dft", "known_error": "On magnetic metals in our tests, it missed measured formation enthalpies by 0.08 eV per atom and volumes by 2% on average. Its competing phases and elements may have used any of our builds. Put on one zero, their energies agreed within 0.13 meV per atom in nine of ten, but about one magnetic run in fifty ended in another state."}, "notes": ["A learned potential took the relaxation's first steps, and DFT finished it. No distortion of lower symmetry was looked for, except any that an order of spins or orbitals brings, so the crystal may be unstable against one.", "The hull is built from a list of measured and predicted phases of these elements, in the same method. Most of those were relaxed by a learned potential and then loosely by DFT, which in a few left the potential's cell as it was.", "In our tests the cohesive energies of 22 transition metals missed by 0.4 eV per atom on average, and a compound carries its elements' errors in proportion.", "The states at the Fermi level are averaged over about 0.1 eV.", "Our list of phases has no other structure of this formula, so none was compared.", "r²SCAN puts the magnetic metals Cr, Fe and Co too low in energy beside many of their compounds, so one that has been made can seem unstable, most of all where that element is among its competing phases. In our tests, the formation energies of CoSb, Co₂P, Zr₂Co, HfCo₂, FeGe, FeSi and Cr₃Si lay about 0.1 to 0.2 eV per atom above measured ones, but those of Pt's alloys with Cr or Fe (CrPt₃, FePt, FePt₃ and Fe₃Pt) lay about as far below.", "r²SCAN can give a metal moments that are too large, or that the real one lacks, and can choose the wrong order."], "structure": {"cell": {"a": 4.111, "c": 10.577}, "sites": [["Sr", "2a", 0, 0, 0], ["Co", "2c", 0, 0.5, 0.25], ["Ni", "2d", 0, 0.5, 0.75], ["Ge", "4e", 0, 0, 0.3584]], "relaxed_in": "r²SCAN", "before_relaxation": {"source": "a calculated one from the Open Quantum Materials Database", "space_group": "I-4m2", "cell": {"a": 4.133, "c": 10.523}, "sites": [["Sr", "2a", 0, 0, 0], ["Co", "2c", 0, 0.5, 0.25], ["Ni", "2d", 0, 0.5, 0.75], ["Ge", "4e", 0, 0, 0.3597]]}}, "values": {"formation_energy_eV_per_atom": -0.453, "energy_above_hull_meV_per_atom": 0, "cohesive_energy_eV_per_atom": 4.24, "band_gap_eV": 0.0, "states_at_fermi_level_per_eV_per_atom": 0.4, "unenhanced_sommerfeld_coefficient_mJ_per_K2_per_mol_of_atoms": 0.95, "density_g_per_cm3": 6.51, "volume_Å3_per_atom": 17.87, "magnetic_order": "antiferromagnetic", "kind_of_order_is_decided_in_this_method": true, "net_moment_μB_per_formula_unit": 0.0, "dimensions_of_bonding": 3, "is_polar": false, "nearest_neighbours_Å": {"Co–Ge": 2.35, "Ni–Ge": 2.35, "Sr–Ge": 3.27}, "neighbours": {"Sr": "8 Ge at 3.27 Å, 4 Co at 3.35 Å and 4 Ni at 3.35 Å [2 more Ge at 3.79 Å]", "Co": "4 Ge at 2.35 Å, 4 Ni at 2.91 Å and 4 Sr at 3.35 Å", "Ni": "4 Ge at 2.35 Å, 4 Co at 2.91 Å and 4 Sr at 3.35 Å", "Ge": "2 Co at 2.35 Å, 2 Ni at 2.35 Å, 1 Ge at 3.00 Å and 4 Sr at 3.27 Å [1 more Sr at 3.79 Å]"}, "lowest_mixture_of_other_formulas": [{"formula": "SrCo2Ge2", "space_group": "I4/mmm", "share_of_atoms": 0.5, "formation_energy_eV_per_atom": -0.362, "structure_is_from": "the Materials Project"}, {"formula": "SrNi2Ge2", "space_group": "I4/mmm", "share_of_atoms": 0.5, "formation_energy_eV_per_atom": -0.521, "structure_is_from": "the Materials Project"}], "energy_above_that_mixture_meV_per_atom": -12}, "notes_on_the_results": {"notes": ["The formation energy is relative to fcc Sr (ferromagnetic in r²SCAN, unlike the real metal; the moments lower that metal by about 8 meV per Sr atom), ferromagnetic fcc Co (lower in r²SCAN than its usual form), ferromagnetic fcc Ni and diamond Ge."]}, "run_times": {"relaxation_and_ground_state": ["The learned potential PET-OMat, first guess at the structure, which DFT may not use (5 atoms): 12 s on 4 vCPUs (AMD EPYC).", "r²SCAN single point, 9 runs: from 7 s (5 atoms, 512 k-points, light settings) to 32 s (10 atoms, 256 k-points, spin-polarised, light settings) on 4 vCPUs (AMD EPYC), summing to 2.7 min.", "r²SCAN single point, 2 runs (10 atoms, spin-polarised): 20 s (288 k-points, light settings) and 20 s (576 k-points) on 16 vCPUs (AMD EPYC).", "r²SCAN relaxation, 2 runs (spin-polarised, 5 steps): 15 s (5 atoms, 512 k-points) and 18 s (10 atoms, 240 k-points) on 16 vCPUs (AMD EPYC).", "r²SCAN single point with band energies (10 atoms, 576 k-points, bands at 207 k-points, spin-polarised): 45 s on 16 vCPUs (AMD EPYC).", "Together these used 43 vCPU-minutes."]}}